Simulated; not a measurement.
{"property": "segregation of a dopant, solute or vacancy to a planar fault", "host": "Ru", "host_structure": "fcc", "fault": "intrinsic stacking fault on (1 1 1)", "guest": "Pb on a site of Ru", "series": ["Guests on sites of Ru at the intrinsic stacking fault on (1 1 1) in fcc Ru"], "definition": "A segregation energy is that of the cell with the guest at a site, less that with it at the reference, 12.0 Å from the fault's middle. A negative one means that the fault binds the guest.", "method": "r²SCAN in VASP 6.6.1, with plane waves and PAW, in a fixed periodic cell of 132 sites, in which the faults lie 24 Å apart and the guest 9.3 Å from its images. The learned potential PET-MAD, which knows no charge, relaxed 15 starts, with the guest or its neighbours pushed off each site. r²SCAN relaxed every atom, from each ideal site, with no shake to break a start's symmetry. It took the PAW files Ru and Pb_d, and our own optimiser moved the atoms. Any Bader charges are critic2's, on VASP's grid, and any moments are within the PAW spheres. The plane waves had a cutoff of 350 eV, with Gaussian smearing of 0.2 eV, and energies are taken to zero width. It was relaxed on 4×4×1 k-points, and its energy is on 7×7×2. Each final structure was run with and without spin, on the coarser mesh, and the lower state kept. PBEsol and RPBE repeated the main sites as single points on r²SCAN's structures, at 350 and 350 eV. The structures were scaled by 0.993 for PBEsol and 1.009 for RPBE, which brings the pure host to that functional's own volume. There is no spin–orbit coupling, and no vibration or temperature. Neighbours are listed out to 3.27 Å, or to 1.22 times the nearest one's distance if that is more. The clean fault's and the perfect crystal's values are from smaller cells, with their own meshes and cutoffs.", "known_errors": "No segregation energy has been checked directly. The changes that they imply in an intrinsic fault's energy missed their check against four measured alloys of Cu and Ag, with 5 to 10% of solute: all fell, as measured, but the median error was 75% (8 mJ/m²), and the three of Cu fell too far. Wider or longer cells, or denser k-meshes, moved the energies of ten substitutional solutes in nonmagnetic elemental metals by 0.005 eV (5%) on average, and at most by 0.02. Larger cells weren't tried in compounds. A search with three times the starts and no symmetry changed one of 13 cases drawn at random, none of them an interstitial, by over 0.01 eV. That was Ni in TiN, by 0.06, which can leave its site in several directions. A metal's expansion is an estimate, corrected by the finer mesh's stress and a guessed stiffness, and can differ by 0.05 Å from its relaxed structure's. Any checks and tests that are quoted were made in another program, our DFT code, on like cells. On six nonmagnetic solutes in metals, the two programs' segregation energies differed on average by 0.005 eV (6%) in r²SCAN, and 0.006 (9%) in PBEsol and RPBE.", "doubts": ["Some of these results are doubtful; see the notes after them."], "segregation_energy_on_the_site_nearest_the_fault's_middle_eV": {"r2SCAN": 1.026, "PBEsol": 0.977, "RPBE": 0.964}, "agreement": "The methods agree on the sign. They span 0.062, or 6% of their mean size.", "lowest_site_near_the_fault": {"height_ang": -5.43, "segregation_energy_eV": {"r2SCAN": -0.072, "PBEsol": -0.075, "RPBE": -0.068}}, "sites": [{"height_ang": -1.05, "segregation_energy_eV": {"r2SCAN": 1.026, "PBEsol": 0.977, "RPBE": 0.964}, "r2SCAN": {"without_the_guest": {"stacking": "hexagonal", "neighbours_ang": "3 Ru at 2.614, 3 Ru at 2.658, 6 Ru at 2.677"}, "neighbours_ang": "6 Ru at 2.744, 3 Ru at 2.754, 3 Ru at 2.769", "move_off_the_site_ang": 0.08, "bader_charge_e": 0.4, "segregation_on_the_coarser_mesh_eV": 1.111}}, {"height_ang": -3.22, "segregation_energy_eV": {"r2SCAN": 0.29, "PBEsol": 0.271, "RPBE": 0.269}, "r2SCAN": {"without_the_guest": {"stacking": "cubic", "neighbours_ang": "3 Ru at 2.658, 6 Ru at 2.677, 3 Ru at 2.696"}, "neighbours_ang": "3 Ru at 2.774, 6 Ru at 2.787, 3 Ru at 2.796", "move_off_the_site_ang": 0.07, "bader_charge_e": 0.3, "segregation_on_the_coarser_mesh_eV": 0.391}}, {"height_ang": -5.43, "segregation_energy_eV": {"r2SCAN": -0.072, "PBEsol": -0.075, "RPBE": -0.068}, "r2SCAN": {"without_the_guest": {"stacking": "cubic", "neighbours_ang": "3 Ru at 2.666, 6 Ru at 2.677, 3 Ru at 2.696"}, "neighbours_ang": "6 Ru at 2.787, 3 Ru at 2.803, 3 Ru at 2.812", "move_off_the_site_ang": 0.01, "bader_charge_e": 0.3, "segregation_on_the_coarser_mesh_eV": -0.036}}, {"height_ang": -9.79, "segregation_energy_eV": {"r2SCAN": -0.058}, "r2SCAN": {"without_the_guest": {"stacking": "cubic", "neighbours_ang": "9 Ru at 2.676, 3 Ru at 2.682"}, "neighbours_ang": "6 Ru at 2.788, 6 Ru at 2.807", "move_off_the_site_ang": 0.0, "bader_charge_e": 0.3, "segregation_on_the_coarser_mesh_eV": -0.056}}, {"height_ang": -11.97, "role": "the reference", "stands_at_eV": 0.0, "r2SCAN": {"without_the_guest": {"stacking": "cubic", "neighbours_ang": "12 Ru at 2.676"}, "neighbours_ang": "6 Ru at 2.786, 6 Ru at 2.807", "move_off_the_site_ang": 0.0, "bader_charge_e": 0.3}}], "change_in_the_fault's_energy_for_each_percent_of_those_sites_mJ_per_m2": {"about": "It's an estimate for dilute guests spread at random, with no segregation. One part sums the energies on the 6 atomic planes of Ru nearest the fault, and is uncertain by about 9.0, from the reference alone. The other is from the fault's own stress, as each per cent changes the lattice by +0.231%, taken as alike along all axes.", "r2SCAN": 47.9, "its_parts": {"from_the_sites": 64.3, "from_the_lattice": -16.4}}, "relaxation_volume_at_the_reference_from_the_cell's_pressure_r2SCAN_ang3": 9.4, "clean_fault_r2SCAN": {"energy_mJ_per_m2": -605, "expansion_along_the_normal_ang": -0.1, "volume_for_each_site_ang3": 13.51}, "perfect_crystal_r2SCAN": {"space_group": "Fm-3m (225)", "unstrained_cell_to_which_the_indices_refer": {"a_ang": 3.786, "b_ang": 3.786, "c_ang": 3.786, "alpha": 90.0, "beta": 90.0, "gamma": 90.0}, "bulk_modulus_at_fixed_shape_and_sites_GPa": 333}, "structures_r2SCAN": {"about": "The atoms are those nearest the guest, in Å from it, with z along the fault's normal.", "cell_ang": [[8.031, -4.637, 0.0], [0.0, 9.273, 0.0], [0.0, 0.0, 23.945]], "at_a_height_of_-1.05_ang": ["Pb 0.000 0.000 0.000", "Ru 1.365 2.379 0.078", "Ru 2.743 -0.007 0.078", "Ru -1.377 -2.372 0.078", "Ru 1.377 -2.372 0.078", "Ru -2.743 -0.007 0.078", "Ru -1.365 2.379 0.078", "Ru 1.421 0.821 -2.211", "Ru 0.000 -1.641 -2.211", "Ru -1.421 0.821 -2.211", "Ru 1.366 0.789 2.276", "Ru 0.000 -1.577 2.276", "Ru -1.366 0.789 2.276", "Ru -2.671 -1.542 -2.081", "Ru 2.671 -1.542 -2.081", "Ru 0.000 3.084 -2.081", "Ru -2.676 -1.545 2.201", "Ru 2.676 -1.545 2.201", "Ru 0.000 3.090 2.201", "Ru 0.000 0.000 4.339", "Ru -1.333 -0.769 -4.308", "Ru 0.000 1.539 -4.308", "Ru 1.333 -0.769 -4.308", "Ru 2.689 3.082 -2.099", "Ru 4.013 0.788 -2.099", "Ru -1.324 -3.870 -2.099", "Ru 1.324 -3.870 -2.099", "Ru -4.013 0.788 -2.099", "Ru -2.689 3.082 -2.099", "Ru 4.013 2.317 0.087"], "at_the_reference": ["Pb 0.000 0.000 0.000", "Ru 1.393 2.413 0.000", "Ru 2.786 0.000 0.000", "Ru -1.393 -2.413 0.000", "Ru 1.393 -2.413 0.000", "Ru -2.786 0.000 0.000", "Ru -1.393 2.413 0.000", "Ru 1.403 0.810 -2.293", "Ru -1.403 -0.810 2.293", "Ru 1.403 -0.810 2.293", "Ru 0.000 -1.620 -2.293", "Ru 0.000 1.620 2.293", "Ru -1.403 0.810 -2.293", "Ru 2.655 1.533 2.171", "Ru -2.655 -1.533 -2.171", "Ru 0.000 -3.065 2.171", "Ru 2.655 -1.533 -2.171", "Ru -2.655 1.533 2.171", "Ru 0.000 3.065 -2.171", "Ru -4.005 -0.785 2.198", "Ru 2.682 3.075 -2.198", "Ru -2.682 -3.075 2.198", "Ru 4.005 0.785 -2.198", "Ru -1.322 -3.861 -2.198", "Ru 2.682 -3.075 2.198", "Ru 1.322 -3.861 -2.198", "Ru 4.005 -0.785 2.198", "Ru -4.005 0.785 -2.198", "Ru -1.322 3.861 2.198", "Ru -2.682 3.075 -2.198"]}, "notes_on_the_results": {"doubts": ["The two farthest sites differ by 0.058 eV, or 6% of the largest energy near the fault, so the reference is that uncertain."]}, "run_times": ["r²SCAN relaxation of the perfect crystal, in VASP (1 atoms): 294 s on 16 vCPUs (AMD EPYC).", "r²SCAN relaxation of a fault, with single points of it and of the perfect crystal, in VASP (11 atoms): 1,839 s on 32 vCPUs (AMD EPYC).", "a search of a guest's sites and forms on the learned potential PET-MAD (132 atoms): 73 s on 16 vCPUs (AMD EPYC).", "r²SCAN runs of the wide cell without a guest, in VASP, 2 runs (132 atoms): 4,200 to 8,462 s each on 32 vCPUs (AMD EPYC).", "r²SCAN relaxation and single point of a guest at one site, in VASP, 5 runs (132 atoms): 5,511 to 8,136 s each on 32 vCPUs (AMD EPYC, Intel Xeon).", "PBEsol search for the perfect crystal's volume, in VASP (1 atoms): 49 s on 16 vCPUs (AMD EPYC).", "PBEsol single points on r²SCAN's structures, in VASP, 4 runs (132 atoms): 3,051 to 3,997 s each on 32 vCPUs (AMD EPYC).", "RPBE search for the perfect crystal's volume, in VASP (1 atoms): 65 s on 16 vCPUs (AMD EPYC).", "RPBE single points on r²SCAN's structures, in VASP, 4 runs (132 atoms): 2,205 to 5,191 s each on 32 vCPUs (AMD EPYC, Intel Xeon)."]}